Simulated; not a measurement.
{"formula": "CaRh", "space_group": "Cmcm", "property": "magnetic ground state among collinear orders", "method": {"name": "r²SCAN", "program": "dft", "known_error": "On metals with no moment on V to Ni or in an f shell in our tests, it told rightly whether a magnet has a net moment or is an antiferromagnet in 4 of 7, gave moments to 7 of 18 that have no magnetic order, and made weak magnets' moments several times too large. Its competing phases and elements may have used any of our builds. Put on one zero, their energies agreed within 0.13 meV per atom in nine of ten, but about one magnetic run in fifty ended in another state."}, "notes": ["The moments are spins alone, and a site's is that within a sphere whose radius is about 0.4 of its atom's shortest bond.", "A label such as Rh1 counts that element's sites, in the structure's order."], "caution": "Some of these results are doubtful; see the notes after them.", "values": {"magnetic_order": "antiferromagnetic", "kind_of_order_is_decided_in_this_method": false, "net_moment_μB_per_formula_unit": 0.0, "site_moments_μB": {"Rh1": [0.29, -0.29]}, "list_of_orders": [{"order": "the ground state's order (spins opposed in all of the Rh1–Rh1 pairs at 5.59 Å)", "energy_meV_per_magnetic_atom": -4.0}, {"order": "spins opposed in half of the Rh1–Rh1 pairs at 5.59 Å", "energy_meV_per_magnetic_atom": -2.9}, {"order": "parallel spins", "energy_meV_per_magnetic_atom": 0}, {"order": "no moments", "energy_meV_per_magnetic_atom": 9.6}]}, "structure": {"cell": {"a": 8.618, "b": 7.109, "c": 5.362}, "sites": [["Ca", "8g", 0.184, 0.3433, 0.25], ["Rh", "4a", 0, 0, 0], ["Rh", "4c", 0, 0.6845, 0.25]], "relaxed_in": "r²SCAN", "starting_structure": "a calculated one from the Alexandria database"}, "ground_state": {"method": "r²SCAN", "program": "dft", "energy_above_hull_meV_per_atom": 48}, "notes_on_the_results": {"notes": ["By their coarse meshes of k-points, the list's energies can be several meV off.", "The magnetic order is undecided, since the lowest states are too close to rank with confidence. The values are for one of them. Spins are parallel out to 5.36 Å, and opposed in all of the Rh1–Rh1 pairs at 5.59 Å and in all at 6.20 Å. The spins form alternating (100) layers, 4.3 Å apart. DFT often gives a metal weak moments that the real one lacks, so this one's may not be real.", "This is the lowest state found from ten collinear starts. The list's distances and energies, per magnetic atom, are from rougher runs with fewer k-points, on the structure relaxed from parallel spins. With the full k-points, and relaxed only where that promised a gain, this state lies 4.0 meV per magnetic atom below parallel spins. Relaxing this order promised next to no gain, so its structure is the one to which the parallel start relaxed. The atoms that count as magnetic here are half of the Rh."]}}